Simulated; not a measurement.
{"formula": "Sr2Ru12P7", "space_group": "P-6", "property": "electric field gradients and quadrupole couplings", "method": {"name": "r²SCAN", "program": "dft", "known_error": "In our tests on 74 crystals, 83 quadrupole couplings of various elements lay typically 10% from the measured ones, and within 25% four times in five, though small ones can be far off."}, "notes": ["The gradients are for atoms at rest. Vzz is the tensor's principal value of largest size. A coupling is the size of eQVzz/h, for the isotope's tabulated quadrupole moment Q (Stone, IAEA, INDC(NDS)-0833, 2021). A site's number counts its element's sites in the structure's order."], "caution": "Some of these results are doubtful; see the notes after them.", "values": {"sites": {"Sr1": {"Vzz_1e21_V_per_m2": 1.34, "asymmetry": 0.0, "isotope": "87Sr", "quadrupole_coupling_size_MHz": 9.9, "highest_NQR_line_MHz": 1.65}, "Sr2": {"Vzz_1e21_V_per_m2": -0.34, "asymmetry": 0.0, "isotope": "87Sr", "quadrupole_coupling_size_MHz": 2.49, "highest_NQR_line_MHz": 0.415}, "Ru1": {"Vzz_1e21_V_per_m2": -4.03, "asymmetry": 0.78, "Vzz_axis": "at right angles to c (towards a neighbouring P)", "isotope": "101Ru", "quadrupole_coupling_size_MHz": 44.9, "highest_NQR_line_MHz": 12.3}, "Ru2": {"Vzz_1e21_V_per_m2": 4.06, "asymmetry": 0.75, "Vzz_axis": "at right angles to c", "isotope": "101Ru", "quadrupole_coupling_size_MHz": 45.1, "highest_NQR_line_MHz": 12.4}, "Ru3": {"Vzz_1e21_V_per_m2": 5.42, "asymmetry": 0.38, "Vzz_axis": "at right angles to c", "isotope": "101Ru", "quadrupole_coupling_size_MHz": 60.2, "highest_NQR_line_MHz": 17.6}, "Ru4": {"Vzz_1e21_V_per_m2": 8.0, "asymmetry": 0.98, "isotope": "101Ru", "quadrupole_coupling_size_MHz": 88.9, "highest_NQR_line_MHz": 23.6}, "P1": {"Vzz_1e21_V_per_m2": 5.37, "asymmetry": 0.0}, "P2": {"Vzz_1e21_V_per_m2": 2.86, "asymmetry": 0.66}, "P3": {"Vzz_1e21_V_per_m2": -2.27, "asymmetry": 0.18}}}, "structure": {"cell": {"a": 9.452, "c": 3.957}, "sites": [["Sr", "1a", 0, 0, 0], ["Sr", "1d", "1/3", "2/3", 0.5], ["Ru", "3j", 0.0864, 0.3948, 0], ["Ru", "3j", 0.399, 0.2245, 0], ["Ru", "3k", 0.0576, 0.7699, 0.5], ["Ru", "3k", 0.5484, 0.1299, 0.5], ["P", "1e", "2/3", "1/3", 0], ["P", "3j", 0.086, 0.6449, 0], ["P", "3k", 0.2739, 0.0477, 0.5]], "relaxed_in": "r²SCAN", "starting_structure": "a calculated one from the Alexandria database"}, "ground_state": {"method": "r²SCAN", "program": "dft", "energy_above_hull_meV_per_atom": 40, "magnetic_order": "none"}, "notes_on_the_results": {"notes": ["By Löwdin's projections, Ru2's d orbitals hold 7.43 electrons, and dxy + dx²−y² − (dxz + dyz)/2 − dz² is +0.01, with z along the axis of Vzz; Ru3's d orbitals hold 7.47 electrons, and dxy + dx²−y² − (dxz + dyz)/2 − dz² is −0.15, with z along the axis of Vzz; Ru4's d orbitals hold 7.37 electrons, and dxy + dx²−y² − (dxz + dyz)/2 − dz² is +0.05, with z along the axis of Vzz. These counts move charge from anions to cations, so they compare only between sites with like neighbours, and to about 0.03 electron. A positive imbalance makes Vzz more positive, but uneven p orbitals, which aren't counted, often outweigh it.", "At Sr1, Sr2, P1, P2 and P3, a coarser mesh of k-points may change the gradient by up to a quarter, or by 0.04 × 10²¹ V/m² where it is small.", "Where the asymmetry is near 1, Vzz's sign and axis say little."]}, "run_times": {"this_property": ["r²SCAN single point with electric field gradients, 2 runs (21 atoms): 15 s (351 k-points) and 38 s (784 k-points) on 16 vCPUs (AMD EPYC).", "r²SCAN single point (21 atoms, 351 k-points): 27 s on 16 vCPUs (AMD EPYC).", "Together these used 21 vCPU-minutes."]}}